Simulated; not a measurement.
{"formula": "Pd6In5Ga", "space_group": "Cmmm", "property": "electric field gradients and quadrupole couplings", "method": {"name": "r²SCAN", "program": "our DFT code", "known_error": "In our tests on 74 crystals, 83 quadrupole couplings of various elements lay typically 10% from the measured ones, and within 25% four times in five, though small ones can be far off."}, "notes": ["The gradients are for atoms at rest. Vzz is the tensor's principal value of largest size. A coupling is the size of eQVzz/h, for the isotope's tabulated quadrupole moment Q (Stone, IAEA, INDC(NDS)-0833, 2021). A site's number counts its element's sites in the structure's order.", "Spin–orbit coupling is left out, which can move the gradients at and beside In. In our tests it moved some heavy elements' by next to nothing, and Bi's in Bi₂Se₃ by over half."], "caution": "Some of these results are doubtful; see the notes after them.", "values": {"sites": {"Pd1": {"Vzz_1e21_V_per_m2": 0.84, "asymmetry": 0.64, "isotope": "105Pd", "quadrupole_coupling_size_MHz": 13.4, "highest_NQR_line_MHz": 3.77}, "Pd2": {"Vzz_1e21_V_per_m2": 0.83, "asymmetry": 0.27, "isotope": "105Pd", "quadrupole_coupling_size_MHz": 13.3, "highest_NQR_line_MHz": 3.92}, "In1": {"Vzz_1e21_V_per_m2": 4.77, "asymmetry": 0.2, "isotope": "115In", "quadrupole_coupling_size_MHz": 89.1, "highest_NQR_line_MHz": 14.8}, "In2": {"Vzz_1e21_V_per_m2": 2.28, "asymmetry": 0.61, "isotope": "115In", "quadrupole_coupling_size_MHz": 42.6, "highest_NQR_line_MHz": 6.88}, "In3": {"Vzz_1e21_V_per_m2": -2.38, "asymmetry": 0.47, "isotope": "115In", "quadrupole_coupling_size_MHz": 44.5, "highest_NQR_line_MHz": 7.28}, "Ga": {"Vzz_1e21_V_per_m2": 1.39, "asymmetry": 0.2, "Vzz_axis": "along a", "isotope": "69Ga", "quadrupole_coupling_size_MHz": 5.75, "highest_NQR_line_MHz": 2.89}}}, "structure": {"cell": {"a": 4.559, "b": 13.765, "c": 6.507}, "sites": [["Pd", "4k", 0, 0, 0.2665], ["Pd", "8n", 0, 0.3458, 0.2597], ["In", "2b", 0.5, 0, 0], ["In", "4i", 0, 0.1697, 0], ["In", "4j", 0, 0.1709, 0.5], ["Ga", "2c", 0.5, 0, 0.5]], "relaxed_in": "r²SCAN", "starting_structure": "a calculated one from the Alexandria database"}, "ground_state": {"method": "r²SCAN", "program": "our DFT code", "energy_above_hull_meV_per_atom": 31, "magnetic_order": "none"}, "notes_on_the_results": {"notes": ["By Löwdin's projections, Ga's p orbital along the axis of Vzz holds 0.73 electrons, and the two across it 0.74 each on average. These counts move charge from anions to cations, so they compare only between sites with like neighbours, and to about 0.03 electron. In our tests an imbalance of under 0.2 electron followed the gradient poorly.", "The gradient at Pd1 and Pd2 is what is left of large parts that cancel. In our repeats of gradients over 0.3 × 10²¹ V/m² that passed our other checks, our DFT code's and VASP's sizes differed by over a quarter at 3 of 36 sites of Pd and 12 of 55 of Pt.", "At Pd1, Pd2, In1, In2 and In3, a coarser mesh of k-points may change the gradient by up to a quarter, or by 0.04 × 10²¹ V/m² where it is small."]}, "run_times": {"this_property": ["Our DFT code, r²SCAN single point with electric field gradients (12 atoms, 900 k-points): 18 s on 16 vCPUs (AMD EPYC).", "Our DFT code, r²SCAN single point with electric field gradients (12 atoms, 432 k-points): 36 s on 4 vCPUs (AMD EPYC).", "Our DFT code, r²SCAN single point (12 atoms, 432 k-points): 45 s on 4 vCPUs (AMD EPYC).", "Together these used 10 vCPU-minutes."]}}